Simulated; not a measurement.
{"formula": "Er2(C2O4)(HPO3)2·4H2O", "space_group": "P-1", "property": "lattice thermal conductivity", "of": {"temperature_K": 600}, "method": {"name": "the phonons' Boltzmann equation with three-phonon, four-phonon and isotope scattering, and wave-like tunnelling between branches, on forces from r²SCAN", "program": "Our DFT code, phono3py 4.13 and FourPhonon 1.3, with our own scripts for the force constants", "known_error": "In our tests near 300 K, some in PBEsol, crystals that were too anharmonic for this method or had imaginary modes came out at 0.3 to 4 times the measured value."}, "notes": ["An element's sites are numbered in the order in which the structure lists them.", "Wavevectors q are in the reciprocal axes of the conventional cell.", "Our tests of these vibrations against measurement had no crystal with a partly filled 4f shell in the core.", "The remaining notes are on the crystal's structure and ground state.", "Er is calculated as trivalent, with its 4f electrons held in the core, so their moment and levels are left out. Its PAW file is pslibrary's, regenerated with an added f projector that was set by agreement with VASP.", "The gap in r²SCAN is usually too narrow, but the 4f levels that are left out, above all Pr's and Tb's, can really lie inside a wide gap, and make the real one narrower still."], "caution": "Some of these results are doubtful; see the notes after them.", "values": {"conductivity_W_per_m_K": null}, "structure": {"cell": {"a": 6.395, "b": 6.801, "c": 7.5, "alpha": 110.76, "beta": 94.67, "gamma": 91}, "sites": [["Er", "2i", 0.1228, 0.2211, 0.4338], ["H", "2i", 0.1655, 0.5162, 0.8169], ["H", "2i", 0.275, 0.3202, 0.8519], ["H", "2i", 0.391, 0.7094, 0.2957], ["H", "2i", 0.5465, 0.152, 0.9314], ["H", "2i", 0.5435, 0.7628, 0.8722], ["C", "2i", 0.0646, 0.9074, 0.0011], ["P", "2i", 0.3327, 0.747, 0.4794], ["O", "2i", 0.0597, 0.7553, 0.8448], ["O", "2i", 0.1642, 0.9227, 0.1559], ["O", "2i", 0.1796, 0.5671, 0.4702], ["O", "2i", 0.1987, 0.9428, 0.5371], ["O", "2i", 0.2002, 0.3688, 0.7567], ["O", "2i", 0.4229, 0.212, 0.9926], ["O", "2i", 0.4672, 0.2289, 0.3897]], "relaxed_in": "r²SCAN", "starting_structure": "a measured one from the Crystallography Open Database"}, "ground_state": {"method": "r²SCAN", "program": "our DFT code", "energy_above_hull_meV_per_atom": 114, "magnetic_order_without_4f_moments": "none"}, "notes_on_the_results": {"notes": ["The conductivity isn't settled, since the calculation gives its phonons a mean width of 65.3% of their frequencies, counting none as over 100%, which is too wide for the method, whose limit is 8%. That width may be the method's error, since the crystal has stiff bonds, with phonons up to 3698 cm⁻¹, and where such bonds swing, as in a molecular ion, this method can overstate four-phonon scattering. Without four-phonon scattering, whose calculated rates are unsure once they are so high, the mean width would be 7.9%. The fitted force constants give no imaginary phonon.", "The solution itself came to 1.53 W/(m K), as a mean over directions. That and the figures below may be far off, and count as no values. In our tests, crystals that were too anharmonic mostly came out at 0.4 to 0.9 times their measured conductivities, but CuI at 4 times. The force constants were fitted to the forces in 142 randomly displaced supercells, with Born charges found by perturbation theory in our DFT code with r²SCAN.", "By direction, the solution came to 1.39 W/(m K) along a, 1.07 along b and 2.04 along c, and its principal values are 0.70, 1.73 and 2.15. The lowest lies 37° from b.", "The heat capacity is 3.01 MJ/(m³ K). In displacements as large as classical thermal motion's, the cubic forces are 22% of the harmonic ones. The strongest bonds set that figure, which says little of a loosely held atom. Over all the modes, most of which carry little heat, the phonons' widths are on average 65.3% of their frequencies, and would be 7.9% without four-phonon scattering. Four-phonon collisions make 72% of the scattering of those that carry the heat.", "Half of the heat is carried by phonons below 45 cm⁻¹, and nine tenths below 1063, in a spectrum that reaches 3698 and whose widest gap runs from 2544 to 3369. Half is carried by free paths of over 1.8 nm, in modes that hold 0.29% of the heat capacity. Half is carried by phonons that are faster than 2.7 km/s, and half by those that live longer than 0.63 ps. These medians follow whichever modes still carry the heat, so more scattering can raise them. Those figures are of the mean over directions. In the worst one, half of the heat is carried by modes that hold 0.25% of the heat capacity, and the carriers' velocities have a median component that way of 1.7 km/s, and their lifetimes a median of 0.62 ps. In the best, those are 0.14%, 1.9 km/s and 1.2 ps.", "By frequency, in steps of 200 cm⁻¹ from zero, the shares of the heat are 81, 5, 0, 0, 0 and 12%, with 1% above 1200. By branch, counted from the lowest at each wavevector, the first 6 carry 31, 30, 12, 1, 1 and 0%, and the other 84 together 26%.", "These are the 8 modes with the largest shares of the heat on this mesh of 175 wavevectors, each with its number of equivalent wavevectors, its frequency, speed and lifetime, and their joint share: branch 3 at q = (0, 0, 1/5), ×2, 45 cm⁻¹, 4.6 km/s, 1.2 ps, 6.8%; branch 1 at q = (1/7, 0, 0), ×2, 18 cm⁻¹, 2.9 km/s, 3.7 ps, 6.5%; branch 2 at q = (1/7, 0, 0), ×2, 21 cm⁻¹, 2.9 km/s, 3.5 ps, 5.8%; branch 2 at q = (0, 0, 1/5), ×2, 25 cm⁻¹, 2.5 km/s, 2.0 ps, 3.5%; branch 1 at q = (0, 1/5, 0), ×2, 26 cm⁻¹, 2.3 km/s, 2.2 ps, 3.4%; branch 2 at q = (0, 1/5, 0), ×2, 30 cm⁻¹, 2.8 km/s, 1.3 ps, 3.2%; branch 1 at q = (1/7, 1/5, 0), ×2, 33 cm⁻¹, 2.7 km/s, 2.0 ps, 3.1%; branch 2 at q = (1/7, 1/5, 0), ×2, 47 cm⁻¹, 3.4 km/s, 1.2 ps, 3.1%. The modes nearest Γ also stand for the longer waves that the mesh misses, so their shares, and those of the lowest frequencies, depend on the mesh. The four-phonon rates are sampled at random, so the lifetime and share of a mode that is scattered mostly that way can be far off.", "It would be 36% higher without four-phonon scattering, the same with one isotope of each element, and the same by relaxation times, which treat every collision as resisting the flow. Tunnelling between modes gives 93% of it, or 1.4 W/(m K), which is left out of the shares of the heat above. In grains of 100 nm, whose walls scatter every phonon, it is 1.52 W/(m K), or 99% as much. That includes 1.4 W/(m K) of tunnelling, which was calculated again with the walls' scattering added to the modes' widths. Of the heat in those grains, tunnelling aside, half is carried below 45 cm⁻¹ and nine tenths below 1066, and the lowest three branches carry 71%. With tunnelling, the conductivity within such a grain is 1.39 W/(m K) along a, 1.07 along b and 2.03 along c. Tunnelling isn't calculated again for the mean values without four-phonon scattering and with one isotope of each element, but is held at 1.4 W/(m K).", "By the fitted force constants, the lowest optical mode at Γ is 65 cm⁻¹, with 83% of its kinetic energy on O (29% on O1 and 19% on O2); and the lowest mode of the waves that double the cell, at q = (0, 0, 1/2), is 29 cm⁻¹, with 63% of its kinetic energy on Er, 26% on O and 11% on P. Under 40 cm⁻¹ the fit can be off by tens of cm⁻¹, and can hide a weak instability. A mode can be low because its atoms are heavy, so these shares needn't show which atom is held most loosely.", "At 600 K its phonons are strongly damped. Heat then also shifts their frequencies, which is left out, and can change the value by a third or more. The widths and the four-phonon share may be too high, and the conductivity too low, since the crystal has stiff bonds, with phonons up to 3698 cm⁻¹, and where such bonds swing, as in a molecular ion, this method can overstate four-phonon scattering. The 4f levels of Er, which scatter phonons and hold heat in a real crystal, are left out. Hydrogen's zero-point motion is large, and its effect on the force constants is left out. In our test, r²SCAN gave LiH 1.5 times its measured conductivity, and NaH 3 times a pressed pellet's.", "A separate calculation of its harmonic spectrum, by frozen waves, found no imaginary mode at its own wavevectors."]}, "run_times": {"this_property": ["Drawing of randomly displaced supercells: 7 s on 4 vCPUs (AMD EPYC).", "Our DFT code, r²SCAN single point, 144 runs: from 4 s (90 atoms, 4 k-points) to 41 s (150 atoms, 9 k-points) on 16 vCPUs, summing to 30 min.", "Our DFT code, r²SCAN single point, 2 runs (90 atoms, 2 k-points): 16 to 17 s each on 4 vCPUs (Intel Xeon).", "Our DFT code, r²SCAN DFPT permittivity and Born charges with their ground state (30 atoms, 36 k-points): 2.3 min on 16 vCPUs (Intel Xeon).", "phono3py and FourPhonon, phonon Boltzmann transport with three-phonon scattering and randomly sampled four-phonon processes, after a fit of force constants to given forces (30 atoms, 175 three-phonon q-points): 27 min on 32 vCPUs (Intel Xeon).", "Together these used 23 vCPU-hours."]}}